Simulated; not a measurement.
{"formula": "Ta9VO25", "space_group": "I-4", "property": "surface energy and band edges", "of": {"face": "(1 0 0)", "termination": "half a plane of O, with TaO2 at 0.52 Å beneath it as cut"}, "method": {"name": "r²SCAN on a slab, with HSE06 for the band edges that are marked so", "program": "dft", "known_error": "In our tests on ten faces, ionisation energies were on average 0.4 eV off in HSE06 and 0.8 in r²SCAN, and up to 1.1 and 1.7 too low (MgO), and seven faces' affinities 0.3 and 0.4 eV off on average, and up to 0.9 and 1.2; the surface energy is untested."}, "notes": ["The band edges are the crystal's own, and leave out the face's states in the gap.", "The cut leaves half of one plane on each side, and a face that ends in a whole plane can have very different values.", "The cut breaks 13.3 Ta–O (1.92 to 2.27 Å) bonds per nm², for the two new faces together.", "The slab is bare and stoichiometric. A learned potential (PET-OMat) chose its cut and starting positions, from which r²SCAN relaxed it, with its middle held. A reconstruction may have been missed.", "The values leave out spin–orbit coupling.", "The remaining notes are on the crystal's structure and ground state.", "In our tests on thirteen oxides of pentavalent V, the gap in r²SCAN was from 13% narrower than the measured one to 30% wider, and more often wider."], "caution": "Some of these results are doubtful; see the notes after them.", "structure": {"cell": {"a": 15.734, "c": 3.828}, "sites": [["Ta", "2a", 0, 0, 0], ["Ta", "8g", 0.1033, 0.2201, 0.9984], ["Ta", "8g", 0.1184, 0.6764, 0.997], ["V", "2c", 0, 0.5, 0.25], ["O", "2b", 0, 0, 0.5], ["O", "8g", 0.0114, 0.7211, 0.9954], ["O", "8g", 0.052, 0.1157, 0], ["O", "8g", 0.0563, 0.4275, 0.4885], ["O", "8g", 0.1128, 0.2524, 0.4975], ["O", "8g", 0.1475, 0.6585, 0.5024], ["O", "8g", 0.1767, 0.7833, 0.0066]], "relaxed_in": "r²SCAN", "starting_structure": "a calculated one from the Materials Project", "slab": {"atoms": 105, "thickness_A": 23.6, "surface_cell": {"a": 3.83, "b": 15.73, "gamma": 90.0}}}, "values": {"surface_energy_J_per_m2": 1.24, "ionisation_energy_eV": 7.68, "electron_affinity_eV": 4.65, "ionisation_energy_hse06_eV": 8.43, "electron_affinity_hse06_eV": 4.36, "gap_at_face_eV": 2.67, "filled_surface_states_above_valence_top_eV": 0.36, "tensile_surface_stress_averaged_over_directions_N_per_m": 2.7, "outer_atoms_move_out_from_slab_middle_A": {"O": -0.1}}, "ground_state": {"method": "r²SCAN", "program": "dft", "energy_above_hull_meV_per_atom": 0, "magnetic_order": "none"}, "notes_on_the_results": {"notes": ["Relaxing moves O atoms by up to 2.2 Å, so the values are of a face that has rearranged, and may no longer end as it was cut.", "Another cut of this face gives 1.18 J/m²."]}, "run_times": {"this_property": ["The learned potential PET-OMat, first guess at the structure, which DFT may not use (35 atoms): 17 s on 4 vCPUs (AMD EPYC).", "The learned potential PET-OMat, screening and relaxations of candidate slabs, 7 runs: from 13 s (at most 128 atoms) to 9.1 min (at most 200 atoms, 6 faces) on 16 vCPUs (AMD EPYC), summing to 37 min.", "r²SCAN single point, 24 runs: from 20 s (70 atoms, 4 k-points, cell with vacuum) to 12 min (175 atoms, 30 k-points, cell with vacuum) on 16 vCPUs, summing to 80 min.", "r²SCAN single point, 4 runs (35 atoms): from 40 s (28 k-points) to 58 s (48 k-points) on 4 vCPUs (AMD EPYC), summing to 3.3 min.", "r²SCAN single point, 2 runs (210 atoms, 25 k-points, cell with vacuum): 12 to 13 min each on 32 vCPUs (AMD EPYC).", "r²SCAN relaxation in a fixed cell, 9 runs (cell with vacuum): from 73 s (70 atoms, 10 k-points, 7 steps) to 24 min (175 atoms, 20 k-points, 11 steps) on 16 vCPUs (AMD EPYC), summing to 53 min.", "r²SCAN single point with band energies, 3 runs (cell with vacuum): from 2.5 min (105 atoms, 12 k-points, bands at 21 k-points) to 14 min (210 atoms, 9 k-points, bands at 14 k-points) on 16 vCPUs (AMD EPYC), summing to 20 min.", "r²SCAN single point with band energies (35 atoms, 24 k-points, bands at 1 k-point): 22 s on 4 vCPUs (AMD EPYC).", "HSE06 single point with band energies (35 atoms, 24 k-points, bands at 3 k-points): 97 s on 16 vCPUs (AMD EPYC).", "HSE06 single point, 2 runs (70 atoms, 4 k-points, cell with vacuum): 22 min each on 16 vCPUs (AMD EPYC).", "HSE06 single point, 2 runs (cell with vacuum): 2.9 h (105 atoms, 6 k-points) and 4.7 h (140 atoms, 4 k-points) on 32 vCPUs (Intel Xeon).", "Together these used 318 vCPU-hours.", "These runs were for 8 cuts of its faces together."]}}